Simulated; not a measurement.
{"material": "amorphous B₀.₇Nb₀.₃O₁.₈ on 4H-SiC", "family": "amorphous insulators on GaN and silicon carbide", "design": {"channel": "4H-SiC", "host": "B", "guest": "Nb", "share": 0.3, "nitrogen": 0}, "what": "one cell of amorphous B₀.₇Nb₀.₃O₁.₈", "formula": "Nb12B28O72", "method": "Quenched from the melt with the learned potential PET-MAD, which also gave the vibrations, and relaxed with its cell in r²SCAN (our DFT code). The gap with vibrations is from one snapshot, so its difference from the gap at rest is noisy. A gap is at Γ. It passes over one filled level for every 20 anions, and up to as many empty ones that are spread over fewer than ten atoms. The optical permittivity is from r²SCAN in VASP.", "check_against_measurements": {"summary": "Barriers for holes were compared with 18 photoemission values from three groups, mostly of simple oxides on GaN. A change of insulator within one group's values was 0.63 eV off, against 1.03 eV for predicting no change, but among the metal oxides alone it was hardly better than predicting no change. Barriers for electrons failed the same check (1.6 eV off, no better than no change), and oxynitrides, the interface's own dipole and the other properties are unchecked.", "properties": {"barrier for holes": {"bar": "missed, with an error in a change of 0.63 eV, where 0.5 was allowed and predicting no change gives 1.03", "least_change_taken_as_resolved": "0.65 eV"}}, "failed": {"barrier for electrons": "an error in a change of 1.63 eV, against a bar of 0.50 and 1.60 for predicting no change"}}, "known_limit": "Against 12 measured cases on GaN and SiC, ten of this method's conduction edges were within about 0.8 eV, as often high as low. MgO's was about 3 eV too low, and that of an oxide of Al and Ti 1.5 eV too high. So a change in the barrier for electrons between insulators was no better than predicting none.", "caveats": ["By our own rule, a cell is partly crystallised if its cations' strongest Bragg peak is over half a perfect crystal's. Glassy ones have 0.15 to 0.4 of it, and some lie between.", "The hybrid's gaps of these glasses can miss those of real films by about 2 eV either way. Silica's is 9.9 eV against a measured 8.9 (Afanas'ev and Stesmans, 2000), and MgO's barriers on GaN are 2.3 eV for holes and 0.1 for electrons, against a measured 1.2 and 2.8 (Supardan and colleagues, 2019)."], "quench_ps": 13.8, "partly_crystallised": false, "density_g_cm3": 2.537, "optical_permittivity_zz": 2.824, "gap_ev": {"r2scan": 3.896, "hse06": 5.008, "dielectric_dependent_pbe0": 6.865, "dielectric_dependent_pbe0_with_vibrations": 6.403}, "cations": {"B": {"anions_around": 2.929, "median_bond_angstrom": 1.368}, "Nb": {"anions_around": 5.667, "median_bond_angstrom": 1.961}}, "largest_force_left_ev_angstrom": 0.032, "structure_from_learned_potential": {"lattice_angstrom": [[12.055, 0.0, 0.0], [0.0, 12.055, 0.0], [0.0, 0.0, 12.055]], "sites_fractional": [["O", 0.8686, 0.3894, 0.4984], ["O", 0.8768, 0.0553, 0.5726], ["O", 0.6296, 0.3656, 0.3191], ["O", 0.2189, 0.5155, 0.4779], ["B", 0.5553, 0.5554, 0.0758], ["B", 0.0403, 0.3059, 0.0211], ["B", 0.8482, 0.9821, 0.6556], ["B", 0.8536, 0.3225, 0.4189], ["O", 0.2806, 0.167, 0.0986], ["O", 0.5068, 0.4607, 0.5968], ["O", 0.6753, 0.9264, 0.4637], ["B", 0.5906, 0.9548, 0.5331], ["O", 0.0651, 0.4289, 0.2892], ["O", 0.3968, 0.9642, 0.0459], ["O", 0.7764, 0.6235, 0.2247], ["Nb", 0.3577, 0.4356, 0.5338], ["B", 0.2249, 0.2139, 0.011], ["O", 0.062, 0.3777, 0.1056], ["O", 0.2845, 0.2538, 0.9256], ["B", 0.7661, 0.613, 0.7527], ["O", 0.5831, 0.0778, 0.0312], ["B", 0.8163, 0.7711, 0.6365], ["O", 0.158, 0.9646, 0.032], ["B", 0.7073, 0.7053, 0.2685], ["O", 0.4887, 0.9849, 0.4885], ["O", 0.9098, 0.5704, 0.3594], ["B", 0.2816, 0.1995, 0.4733], ["O", 0.7883, 0.174, 0.8774], ["O", 0.111, 0.2176, 0.0081], ["O", 0.8952, 0.6988, 0.0199], ["O", 0.1198, 0.6671, 0.3115], ["O", 0.3986, 0.3297, 0.6791], ["O", 0.5688, 0.3813, 0.7708], ["B", 0.0925, 0.173, 0.5352], ["O", 0.1151, 0.0895, 0.8144], ["O", 0.7342, 0.8148, 0.2642], ["O", 0.6084, 0.9536, 0.6438], ["O", 0.4367, 0.5038, 0.4067], ["O", 0.1196, 0.1016, 0.6206], ["B", 0.8271, 0.1358, 0.7796], ["Nb", 0.6612, 0.1947, 0.9729], ["Nb", 0.5711, 0.5124, 0.3298], ["O", 0.5432, 0.956, 0.2326], ["Nb", 0.6824, 0.9606, 0.3086], ["O", 0.7823, 0.7243, 0.7342], ["O", 0.4118, 0.7925, 0.9545], ["O", 0.5607, 0.317, 0.957], ["O", 0.1547, 0.4361, 0.8644], ["Nb", 0.1553, 0.597, 0.6275], ["O", 0.8262, 0.0229, 0.7603], ["Nb", 0.5229, 0.0087, 0.7702], ["B", 0.4143, 0.0503, 0.5449], ["Nb", 0.2798, 0.3576, 0.8059], ["O", 0.9817, 0.0297, 0.0687], ["O", 0.7728, 0.859, 0.9603], ["O", 0.8293, 0.2632, 0.3371], ["O", 0.8537, 0.875, 0.6296], ["B", 0.8679, 0.5651, 0.2516], ["B", 0.0117, 0.4335, 0.1889], ["O", 0.1351, 0.0682, 0.1991], ["Nb", 0.0842, 0.5522, 0.3853], ["B", 0.6591, 0.8479, 0.9401], ["O", 0.7918, 0.4262, 0.9386], ["B", 0.9023, 0.4146, 0.9226], ["O", 0.3406, 0.2989, 0.4664], ["O", 0.6084, 0.6691, 0.3104], ["O", 0.1686, 0.212, 0.4622], ["Nb", 0.8266, 0.5549, 0.5164], ["O", 0.0177, 0.5786, 0.5376], ["O", 0.766, 0.0601, 0.2373], ["O", 0.9626, 0.497, 0.873], ["B", 0.4978, 0.3898, 0.684], ["B", 0.5135, 0.3712, 0.8713], ["O", 0.649, 0.5224, 0.0235], ["O", 0.9856, 0.2102, 0.5319], ["B", 0.0694, 0.5095, 0.84], ["O", 0.0933, 0.597, 0.7729], ["O", 0.0011, 0.8725, 0.8636], ["O", 0.4796, 0.6288, 0.0345], ["B", 0.2438, 0.0983, 0.1853], ["B", 0.8387, 0.7774, 0.9903], ["Nb", 0.4625, 0.0589, 0.1528], ["B", 0.4975, 0.734, 0.9978], ["B", 0.0874, 0.0189, 0.1088], ["B", 0.7202, 0.515, 0.9362], ["O", 0.2722, 0.4849, 0.6717], ["O", 0.6313, 0.1231, 0.3738], ["O", 0.9521, 0.3168, 0.9531], ["O", 0.3302, 0.0615, 0.2462], ["B", 0.3994, 0.9057, 0.949], ["O", 0.5782, 0.1371, 0.8198], ["O", 0.7154, 0.5883, 0.8506], ["B", 0.1467, 0.1452, 0.7221], ["O", 0.7947, 0.5374, 0.6716], ["O", 0.5324, 0.5104, 0.1786], ["O", 0.7239, 0.2359, 0.1077], ["O", 0.2121, 0.7242, 0.6066], ["B", 0.9118, 0.1579, 0.603], ["O", 0.3317, 0.1019, 0.4852], ["O", 0.4212, 0.0639, 0.6556], ["O", 0.6108, 0.9055, 0.859], ["O", 0.8152, 0.7086, 0.5408], ["Nb", 0.6708, 0.2194, 0.2664], ["O", 0.5253, 0.1966, 0.1985], ["O", 0.6039, 0.7756, 0.0083], ["Nb", 0.0467, 0.9931, 0.9214], ["O", 0.696, 0.531, 0.4473], ["O", 0.4097, 0.4183, 0.8767], ["O", 0.392, 0.9594, 0.8503], ["O", 0.878, 0.2045, 0.7016], ["O", 0.1965, 0.2477, 0.7248], ["O", 0.9163, 0.4947, 0.1754]]}, "structure_after_r2scan": {"lattice_angstrom": [[11.584, 0.592, 0.629], [0.592, 11.927, -0.273], [0.629, -0.273, 12.244]], "sites_fractional": [["O", 0.8817, 0.4034, 0.4668], ["O", 0.9259, 0.9824, 0.6049], ["O", 0.6282, 0.4016, 0.3072], ["O", 0.1972, 0.5123, 0.474], ["B", 0.5385, 0.575, 0.0872], ["B", 0.038, 0.2985, 0.0226], ["B", 0.9082, 0.9292, 0.6997], ["B", 0.854, 0.333, 0.3961], ["O", 0.2808, 0.1693, 0.0774], ["O", 0.5077, 0.4322, 0.5649], ["O", 0.7451, 0.9743, 0.4642], ["B", 0.6531, 0.9695, 0.5413], ["O", 0.0936, 0.4906, 0.2467], ["O", 0.4192, 0.9645, 0.0657], ["O", 0.7482, 0.6378, 0.2399], ["Nb", 0.3471, 0.4281, 0.5218], ["B", 0.2347, 0.2057, 0.9851], ["O", 0.0677, 0.3686, 0.1029], ["O", 0.3023, 0.2423, 0.9009], ["B", 0.7307, 0.5848, 0.7579], ["O", 0.5611, 0.1202, 0.031], ["B", 0.8067, 0.7501, 0.6821], ["O", 0.1841, 0.9609, 0.007], ["B", 0.6799, 0.7351, 0.2884], ["O", 0.5463, 0.9857, 0.4932], ["O", 0.8998, 0.6036, 0.3545], ["B", 0.2969, 0.1885, 0.4641], ["O", 0.7984, 0.1496, 0.8907], ["O", 0.1163, 0.2115, 0.9804], ["O", 0.9139, 0.7345, 0.0812], ["O", 0.1245, 0.7082, 0.3494], ["O", 0.3947, 0.3123, 0.653], ["O", 0.5622, 0.363, 0.7374], ["B", 0.1063, 0.1352, 0.5266], ["O", 0.1579, 0.0478, 0.7938], ["O", 0.7123, 0.8395, 0.2833], ["O", 0.6563, 0.9566, 0.6491], ["O", 0.416, 0.5298, 0.418], ["O", 0.1462, 0.0717, 0.6084], ["B", 0.8603, 0.1056, 0.7991], ["Nb", 0.6541, 0.2203, 0.9675], ["Nb", 0.5552, 0.5512, 0.3373], ["O", 0.5297, 0.9962, 0.2584], ["Nb", 0.6753, 0.0007, 0.3274], ["O", 0.7578, 0.6937, 0.768], ["O", 0.4184, 0.8097, 0.9409], ["O", 0.5461, 0.3453, 0.9321], ["O", 0.1265, 0.4225, 0.8537], ["Nb", 0.1192, 0.5919, 0.6267], ["O", 0.9147, 0.9933, 0.7996], ["Nb", 0.5418, 0.0169, 0.7765], ["B", 0.4496, 0.0502, 0.5496], ["Nb", 0.2675, 0.3422, 0.7867], ["O", 0.988, 0.0121, 0.0393], ["O", 0.7844, 0.8536, 0.9679], ["O", 0.8267, 0.2687, 0.3224], ["O", 0.8833, 0.8229, 0.7069], ["B", 0.8552, 0.5864, 0.2546], ["B", 0.0215, 0.4554, 0.1748], ["O", 0.1193, 0.0789, 0.1689], ["Nb", 0.0798, 0.5818, 0.3794], ["B", 0.673, 0.8442, 0.9371], ["O", 0.7612, 0.3871, 0.9235], ["B", 0.8764, 0.3934, 0.9356], ["O", 0.3387, 0.2931, 0.4452], ["O", 0.5748, 0.711, 0.3381], ["O", 0.1796, 0.1879, 0.4573], ["Nb", 0.81, 0.5702, 0.5156], ["O", 0.9882, 0.5925, 0.5338], ["O", 0.7497, 0.0784, 0.2241], ["O", 0.9236, 0.4859, 0.8951], ["B", 0.4957, 0.3673, 0.6527], ["B", 0.4991, 0.3763, 0.84], ["O", 0.6382, 0.5157, 0.0388], ["O", 0.988, 0.1485, 0.5244], ["B", 0.0306, 0.497, 0.8414], ["O", 0.0393, 0.5785, 0.7691], ["O", 0.0805, 0.8166, 0.8542], ["O", 0.4678, 0.6464, 0.0336], ["B", 0.2256, 0.1168, 0.167], ["B", 0.8495, 0.791, 0.0277], ["Nb", 0.4545, 0.0828, 0.1633], ["B", 0.4983, 0.7422, 0.9874], ["B", 0.0934, 0.0171, 0.0785], ["B", 0.6844, 0.4866, 0.9343], ["O", 0.2479, 0.4732, 0.6598], ["O", 0.6208, 0.1621, 0.3852], ["O", 0.9336, 0.3083, 0.9817], ["O", 0.2995, 0.1031, 0.2453], ["B", 0.4095, 0.9248, 0.9609], ["O", 0.5917, 0.1462, 0.8159], ["O", 0.666, 0.5479, 0.8465], ["B", 0.172, 0.113, 0.7076], ["O", 0.7654, 0.5232, 0.6611], ["O", 0.5076, 0.5589, 0.1956], ["O", 0.7028, 0.2597, 0.101], ["O", 0.1735, 0.7182, 0.6217], ["B", 0.93, 0.0967, 0.6089], ["O", 0.3689, 0.1005, 0.4886], ["O", 0.4405, 0.0591, 0.6603], ["O", 0.6338, 0.912, 0.8615], ["O", 0.7832, 0.721, 0.5778], ["Nb", 0.6577, 0.2443, 0.2628], ["O", 0.5086, 0.2218, 0.2202], ["O", 0.6112, 0.7683, 0.9926], ["Nb", 0.0771, 0.9551, 0.895], ["O", 0.6817, 0.5593, 0.4473], ["O", 0.3856, 0.4227, 0.8434], ["O", 0.4067, 0.994, 0.8751], ["O", 0.8788, 0.159, 0.7024], ["O", 0.1986, 0.223, 0.7166], ["O", 0.909, 0.5051, 0.1778]]}, "run_times": ["r²SCAN and HSE06 on the channel's crystal in our DFT code (8 atoms): 8 s on 16 vCPUs (Intel Xeon).", "melt, quench and vibrations of the glass with PET-MAD, 6 runs (112 atoms): 1,916 to 3,108 s each on 4 vCPUs (AMD EPYC).", "r²SCAN relaxation of the glass in our DFT code, 6 runs (112 atoms): 292 to 1,281 s each on 16 vCPUs (AMD EPYC, Intel Xeon).", "levels of the glass in our DFT code, once with HSE06 and twice with dielectric-dependent PBE0, 6 runs (112 atoms): 316 to 474 s each on 16 vCPUs (AMD EPYC, Intel Xeon).", "melt and quench of the insulator on the channel with PET-MAD, 10 runs (292 atoms): 987 to 1,894 s each on 16 vCPUs (AMD EPYC, Intel Xeon).", "r²SCAN relaxation of the stack in our DFT code, 10 runs (388 atoms): 258 to 511 s each on 16 vCPUs (AMD EPYC, Intel Xeon)."]}